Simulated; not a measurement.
{"formula": "HgCdSe2", "space_group": "Cm", "property": "Seebeck coefficient against doping and temperature", "of": {"carriers": "electrons"}, "method": {"name": "Boltzmann equation at a constant relaxation time, on r²SCAN's bands with spin–orbit coupling and without rVV10", "program": "The DFT code and BoltzTraP2 26.3.1", "known_error": "In our tests on six undoped semimetals at 300 K, it had the wrong sign in four, and missed the measured coefficients by 9 to 177 μV/K. In later tests with the DFT code on ScAs and WSi₂, whose bands overlap by over 1 eV, it had the right signs, and missed their small coefficients by up to 7 μV/K. In our tests on 18 doped crystals with gaps under 1 eV in r²SCAN, it missed 76 measured coefficients by 24 μV/K in the median, and nine in ten by under 100."}, "notes": ["BoltzTraP2 interpolated the bands from 288 k-points that symmetry leaves distinct, and misses further points near the edges by about 1 meV.", "The undoped values hang on the gap, and the coefficient above all on the assumption that electrons and holes have the same relaxation time.", "Each mass is that of one parabolic band with as many electrons and the same conductivity or Seebeck coefficient. Those are of the electrons alone, and count the undoped crystal's own among them.", "The values without an axis are for grains of all orientations side by side. In so low a symmetry the axes are the conductivity's principal ones, which are found anew at each doping and temperature.", "While one sign of carrier conducts, the coefficient depends on how the relaxation time changes with energy, and not on its length. The second set of values has scattering in proportion to the density of states, which in doped crystals missed measurements by more, nearly always falling short, and sometimes had the wrong sign.", "Doping only moves the Fermi level in the static crystal's bands, which is crude at 10²¹ per cm³. Phonon drag and polarons are left out, and whether the crystal can be so doped or so heated isn't calculated.", "The remaining notes are on the crystal's structure and ground state.", "With spin–orbit coupling a gap in r²SCAN+rVV10 is usually too narrow, so it needn't be nearer the real one than the gap without."], "caution": "Some of these results are doubtful; see the notes after them.", "structure": {"cell": {"a": 14.368, "b": 4.334, "c": 7.486, "beta": 100.07}, "sites": [["Hg", "2a", 0, 0, 0], ["Hg", "2a", 0.2498, 0, 0.747], ["Cd", "2a", 0.5001, 0, 0.4979], ["Cd", "2a", 0.7504, 0, 0.2469], ["Se", "2a", 0.1885, 0, 0.0624], ["Se", "2a", 0.4379, 0, 0.8098], ["Se", "2a", 0.6865, 0, 0.5573], ["Se", "2a", 0.9371, 0, 0.3139]], "relaxed_in": "r²SCAN+rVV10", "starting_structure": "a calculated one from the Alexandria database"}, "values": {"net_doping_per_cm3": [1e+18, 1e+19, 1e+20, 1e+21], "seebeck_coefficient_microvolt_per_K": {"300 K": [-88, -40, null, null], "600 K": [-107, -79, null, null], "900 K": [-90, -103, null, null]}, "seebeck_coefficient_with_scattering_by_density_of_states_microvolt_per_K": {"300 K": [-15, -2, null, null], "600 K": [-37, -5, null, null], "900 K": [-35, -16, null, null]}, "seebeck_coefficient_by_axis_microvolt_per_K": {"best conducting": {"300 K": [-87, -40, null, null], "600 K": [-105, -79, null, null], "900 K": [-87, -102, null, null]}, "second": {"300 K": [-89, -40, null, null], "600 K": [-108, -79, null, null], "900 K": [-92, -103, null, null]}, "third": {"300 K": [-89, -40, null, null], "600 K": [-108, -79, null, null], "900 K": [-90, -103, null, null]}}, "conductivity_over_relaxation_time_1e18_per_ohm_m_s": {"300 K": [0.6, 3.0, null, null], "600 K": [0.93, 2.9, null, null], "900 K": [1.8, 3.0, null, null]}, "conductivity_over_relaxation_time_by_axis_1e18_per_ohm_m_s": {"best conducting": {"300 K": [0.63, 3.1, null, null], "600 K": [0.97, 3.0, null, null], "900 K": [1.9, 3.1, null, null]}, "second": {"300 K": [0.59, 3.0, null, null], "600 K": [0.92, 2.9, null, null], "900 K": [1.8, 3.0, null, null]}, "third": {"300 K": [0.59, 3.0, null, null], "600 K": [0.91, 2.9, null, null], "900 K": [1.8, 2.9, null, null]}}, "undoped_seebeck_coefficient_microvolt_per_K": {"300 K": -131, "600 K": -98, "900 K": -84}, "undoped_seebeck_coefficient_with_scattering_by_density_of_states_microvolt_per_K": {"300 K": -90, "600 K": -47, "900 K": -38}, "undoped_seebeck_coefficient_by_axis_microvolt_per_K": {"best conducting": {"300 K": -128, "600 K": -95, "900 K": -81}, "second": {"300 K": -131, "600 K": -98, "900 K": -86}, "third": {"300 K": -134, "600 K": -99, "900 K": -85}}, "undoped_conductivity_over_relaxation_time_1e18_per_ohm_m_s": {"300 K": 0.17, "600 K": 0.79, "900 K": 1.7}, "undoped_conductivity_over_relaxation_time_by_axis_1e18_per_ohm_m_s": {"best conducting": {"300 K": 0.18, "600 K": 0.82, "900 K": 1.8}, "second": {"300 K": 0.17, "600 K": 0.78, "900 K": 1.7}, "third": {"300 K": 0.17, "600 K": 0.77, "900 K": 1.7}}, "undoped_carriers_of_each_sign_per_cm3": {"300 K": 2e+17, "600 K": 1.6e+18, "900 K": 5e+18}, "fermi_level_above_the_conduction_band_bottom_eV": {"300 K": [0.11, 0.32, null, null], "600 K": [0.13, 0.3, null, null], "900 K": [0.19, 0.29, null, null]}, "conductivity_mass_in_electron_masses": {"300 K": [0.047, 0.092, null, null], "600 K": [0.065, 0.097, null, null], "900 K": [0.091, 0.11, null, null]}, "seebeck_mass_in_electron_masses": {"300 K": [0.032, 0.062, null, null], "600 K": [0.043, 0.064, null, null], "900 K": [0.06, 0.07, null, null]}, "highest_power_factor_over_relaxation_time_1e10_W_per_m_K2_s": {"300 K": 0.5, "600 K": 1.8, "900 K": 3.9}, "doping_at_that_power_factor_per_cm3": {"300 K": 6e+18, "600 K": 2e+19, "900 K": 4e+19}, "seebeck_coefficient_at_that_power_factor_microvolt_per_K": {"300 K": -48, "600 K": -67, "900 K": -74}, "with_a_coefficient_of_at_least_100_microvolt_per_K": {"highest_power_factor_over_relaxation_time_1e10_W_per_m_K2_s": {"300 K": 0.46, "600 K": 1.6, "900 K": 3.3}, "doping_at_that_power_factor_per_cm3": {"300 K": 7e+17, "600 K": 4e+18, "900 K": 1e+19}, "seebeck_coefficient_at_that_power_factor_microvolt_per_K": {"300 K": -100, "600 K": -100, "900 K": -100}}, "gap_of_these_bands_eV": 0.09}, "ground_state": {"method": "r²SCAN+rVV10", "program": "dft", "energy_above_hull_meV_per_atom": 17, "magnetic_order": "none"}, "notes_on_the_results": {"notes": ["The undoped crystal's own electrons and holes change the coefficient by 10 μV/K or more up to 10¹⁸ per cm³ at 600 K and up to 10¹⁹ at 900 K, and the second set's often at heavier doping and lower temperature too. Those values hang on the gap, and on giving electrons and holes the same relaxation time. r²SCAN usually makes a gap too narrow. HSE06 gives these bands a gap of 0.54 eV.", "The bands have a gap of 0.09 eV, against a gap of 0.18 eV without spin–orbit coupling. A narrow gap or an overlap can change much with the method, and these results with it.", "Within 0.3 eV of their bottom, the conduction bands have minima at Γ (one valley).", "A null Seebeck coefficient at one doping is where the Fermi level would lie over 0.5 eV beyond the gap, which wasn't calculated.", "The highest power factor is sought among the dopings of 10¹⁷ to 10²¹ per cm³ that give the coefficient the carriers' own sign, and leave the Fermi level within 0.5 eV of the gap. At 900 K it is still rising at one of those limits. At 300, 600 and 900 K its coefficient is under 100 μV/K in size, so the carriers' own conduction of heat would leave a poor thermoelectric.", "The remaining notes are on the crystal's structure and ground state.", "In r²SCAN+rVV10, a gap as narrow as this crystal's is often half the real one, or less."]}, "run_times": {"this_property": ["r²SCAN single point, 2 runs (8 atoms): 14 s (48 k-points) and 32 s (200 k-points) on 4 vCPUs (AMD EPYC).", "r²SCAN single point with band energies (8 atoms, 120 k-points, bands at 174 k-points): 20 s on 16 vCPUs (AMD EPYC).", "r²SCAN single point with band energies, 2 runs (8 atoms, 120 k-points, bands at 5 k-points): 21 to 23 s each on 4 vCPUs (AMD EPYC).", "r²SCAN+SOC single point with band energies, 4 runs (8 atoms, 80 k-points): from 21 s (bands at 14 k-points) to 51 s (bands at 125 k-points) on 16 vCPUs (AMD EPYC), summing to 2.6 min.", "BoltzTraP2, band interpolation and Boltzmann transport (8 atoms, 14 bands, 288 irreducible k-points): 27 s on 4 vCPUs (AMD EPYC).", "BoltzTraP2, band interpolation and search for valleys (8 atoms, 14 bands, 288 irreducible k-points): 20 s on 4 vCPUs (AMD EPYC).", "Together these used 56 vCPU-minutes."]}}